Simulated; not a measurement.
{"material": "ZrO2 with Si on 6.25% of the cation sites, as a (001) film at -1% biaxial strain", "wanted": "its permittivity, stiffness and piezoelectric constants", "series": ["Fluorite oxides with 2 Si on cation sites, in a cell of 32 formula units, as a (001) film at -1% strain: the host changes", "ZrO2 with 2 Si on cation sites, in a cell of 32 formula units, as a (001) film: the strain changes", "ZrO2 with 2 X on cation sites, in a cell of 32 formula units, as a (001) film at -1% strain: the element X changes"], "method": "Plane-wave PAW DFT in our DFT code, at 0 K, in a neutral periodic cell of 32 formula units, Zr30Si2O64, with a smooth cutoff centred at 570 eV (510 in HSE06). Structures were searched with the learned potential PET-MAD, and relaxed on the forces of r²SCAN+rVV10. The cations are in one fixed quasi-random arrangement. The search for the tetragonal phase leans against forms in which Hf and Zr lose their eighth bond, so such a form can lie lower. The film is a bulk cell with no surfaces, whose plane is held at this strain from the same composition's stress-free polar phase (positive is tensile). It can stretch and shear out of that plane. The other phases are clamped to that plane, each in the lowest of the orientations that fit it best. One that wasn't found may last in an orientation that fits less well. Values in r²SCAN, PBEsol and LDA are each relaxed again in that functional, on its own lattice. Gaps are between the last filled and the first empty level on four k-points that include Γ, after a search for lower electronic states, and HSE06's are on the r²SCAN+rVV10 structures. Optical permittivities and Born charges are by perturbation theory, on k-points that our DFT code refines. The ions' harmonic response, the stiffness and the Berry phases are by finite differences on the k-point (¼, ¼, ¼).", "definitions": "Permittivities are relative and at fixed strain, stiffnesses are at fixed field, and piezoelectric constants are the proper ones. All are those of one domain, with no part from moving walls, hopping defects or a change of phase. Axes 1, 2 and 3 are x, y and z, which lie along or near each cell's a, b and c. In the polar phase a is the long axis, and c points along the polarisation as counted from the fluorite structure. The tetragonal phase has a cell like the fluorite's, and its fourfold axis is that of its largest shift, which is usually a. d33f is along the normal of the film, with the plane across it clamped. A mean is a third of the trace. Stiffnesses are the slopes of the stress in the strained state, and C13 is that of σ3. The effective polar frequency is that at which one vibration with all the Born charges' strength would give the ions' part of the permittivity. The shifts are means along axis 3, for a field or a strain along it, and linearity is tested only there. Coordinations are Hoppe's effective ones.", "known_errors": ["Mean errors of r²SCAN+rVV10 against measurements at room temperature, with marks that were set beforehand: monoclinic and polar fluorites' static permittivity, 17% on 4 values (mark 25%); bulk yttria-stabilised zirconia's static permittivity, 21% on 4 values (mark 20%) and 44% on 1 change with doping, which misses; doped tetragonal and cubic films' static permittivity, 41% on 6 values (mark 25%), which misses; yttria-stabilised zirconia's optical permittivity, 9% on 1 value (mark 10%).", "For HfO2 and its alloys alone, the sizes were off by these amounts: static permittivity −31 to +145% (8 values).", "For ZrO2 and its alloys alone, the sizes were off by these amounts: static permittivity −11 to +27% (6 values); optical permittivity +9% (1 value).", "Laboratories differ by up to about half on these permittivities. Stiffnesses, piezoelectric constants, strained films and uncompensated vacancies weren't checked against measurements.", "Against denser k-meshes, in one or two doped cells, the semilocal permittivities, stiffnesses and e33 moved by 0.2% at most, and the shears' e by under 2%, but the one k-point splits tetragonal HfO2's two equal principal values by up to 6%.", "In 16 polar cells VASP, along our DFT code's patterns of shifts, differed on average by 2.9% in the ions' part of ε33, 3.7% in e33 and 0.6% in C33.", "In 3 doped hafnias, the standard deviation between two or three quasi-random arrangements was 0 to 2% in the monoclinic phase's mean static permittivity, 1 to 5% in the polar one's, 18 to 39% in the tetragonal one's and 7 to 43% in e33.", "In 5 doped zirconias, the standard deviation between two or three quasi-random arrangements was 0 to 1% in the monoclinic phase's mean static permittivity, 1 to 10% in the polar one's, 2 to 7% in the tetragonal one's and 3 to 32% in e33."], "doubts": ["Some of these results are doubtful; see the notes after them."], "phases": {"polar orthorhombic (Pca2₁)": {"mean_static_permittivity": {"r²SCAN+rVV10": 26.0, "PBEsol": 27.0, "LDA": 25.9}, "static_permittivity_normal_to_the_film": {"r²SCAN+rVV10": 31.4, "PBEsol": 31.7, "LDA": 31.1}, "static_permittivity_11_22_33": {"r²SCAN+rVV10": [19.3, 27.2, 31.4], "PBEsol": [20.4, 28.8, 31.7], "LDA": [19.4, 27.2, 31.1]}, "mean_optical_permittivity": {"r²SCAN+rVV10": 4.93, "PBEsol": 5.38, "LDA": 5.37}, "e33_C_per_m2": {"r²SCAN+rVV10": -1.37, "PBEsol": -1.28, "LDA": -1.41}, "e31_C_per_m2": {"r²SCAN+rVV10": -1.36, "PBEsol": -1.33, "LDA": -0.8}, "e32_C_per_m2": {"r²SCAN+rVV10": -1.73, "PBEsol": -1.68, "LDA": -1.69}, "e15_C_per_m2": {"r²SCAN+rVV10": -0.23, "PBEsol": -0.23, "LDA": -0.07}, "e24_C_per_m2": {"r²SCAN+rVV10": 0.95, "PBEsol": 1.0, "LDA": 1.12}, "d33f_pm_per_V": {"r²SCAN+rVV10": -3.68, "PBEsol": -3.62, "LDA": -3.69}, "C11_C22_C33_GPa": {"r²SCAN+rVV10": [334, 380, 396], "PBEsol": [325, 362, 379], "LDA": [359, 377, 395]}, "C23_C13_C12_GPa": {"r²SCAN+rVV10": [138, 112, 138], "PBEsol": [132, 111, 134], "LDA": [137, 128, 151]}, "C44_C55_C66_GPa": {"r²SCAN+rVV10": [77, 39, 97], "PBEsol": [71, 39, 94], "LDA": [71, 49, 101]}, "gap_eV": {"r²SCAN+rVV10": 4.23, "PBEsol": 3.71, "LDA": 3.71, "HSE06": 5.36}, "lattice_constants_A": {"r²SCAN+rVV10": [5.253, 4.998, 5.093], "PBEsol": [5.237, 4.988, 5.081], "LDA": [5.184, 4.954, 5.044]}, "no_value": {"r²SCAN": "It distorted past our own limits for counting it as that phase, or changed its variant. It ended 0.26 Å rms from the pure polar phase, with 3 atoms over 0.7 Å from its sites, and 26% of the way to the Pbcn phase."}, "what_explains_them_in_r²SCAN+rVV10": {"angles_deg": [90.0, 90.9, 90.0], "volume_per_cation_site_A3": 33.43, "density_g_per_cm3": 5.926, "by_element": {"Si": {"coordination": 4.9, "bond_A": 1.734, "bader_charge_e": 3.31, "mean_born_charge_e": 4.16, "shift_against_O_pm_per_MV_per_cm": 0.46, "shift_against_O_pm_per_percent_of_strain": 0.37}, "Zr": {"coordination": 6.5, "bond_A": 2.127, "bader_charge_e": 2.69, "mean_born_charge_e": 5.34, "shift_against_O_pm_per_MV_per_cm": 1.15, "shift_against_O_pm_per_percent_of_strain": -1.08}, "O": {"coordination": 3.1, "bond_A": 2.079, "bader_charge_e": -1.36, "mean_born_charge_e": -2.63}}, "mean_stress_in_the_plane_GPa": -4.1, "anions'_mean_polar_shift_A": 0.226, "effective_polar_frequency_per_cm": 299, "ions'_part_of_the_permittivity_33": {"linear": 26.4, "between fields of ±1 MV/cm": 26.5}, "with_the_ions_clamped": {"e33_C_per_m2": 0.56, "C33_GPa": 457}, "ions'_part_of_e33_C_per_m2": {"linear": -1.93, "between strains of ±0.5%": -1.93}}}, "tetragonal (P4₂/nmc)": {"orientation": "It has its fourfold axis in the film's plane.", "mean_static_permittivity": {"r²SCAN+rVV10": 34.2, "r²SCAN": 38.0, "PBEsol": 36.0, "LDA": 33.1}, "static_permittivity_normal_to_the_film": {"r²SCAN+rVV10": 39.7, "r²SCAN": 42.8, "PBEsol": 41.7, "LDA": 38.8}, "static_permittivity's_principal_values": {"r²SCAN+rVV10": [18.9, 38.5, 45.3], "r²SCAN": [19.1, 38.3, 56.6], "PBEsol": [20.0, 39.1, 48.8], "LDA": [20.3, 38.0, 41.0]}, "mean_optical_permittivity": {"r²SCAN+rVV10": 4.95, "r²SCAN": 4.92, "PBEsol": 5.39, "LDA": 5.41}, "gap_eV": {"r²SCAN+rVV10": 4.67, "r²SCAN": 4.68, "PBEsol": 4.15, "LDA": 4.12, "HSE06": 5.82}, "lattice_constants_A": {"r²SCAN+rVV10": [5.253, 4.998, 5.083], "r²SCAN": [5.275, 5.009, 5.095], "PBEsol": [5.237, 4.988, 5.073], "LDA": [5.184, 4.954, 5.027]}, "share_of_Hf_and_Zr_with_eight_bonds_of_those_that_vacancies_allow": {"r²SCAN+rVV10": 0.53, "r²SCAN": 0.53, "PBEsol": 0.53, "LDA": 0.8}, "what_explains_them_in_r²SCAN+rVV10": {"angles_deg": [89.8, 87.3, 90.0], "volume_per_cation_site_A3": 33.33, "density_g_per_cm3": 5.943, "by_element": {"Si": {"coordination": 4.0, "bond_A": 1.669, "bader_charge_e": 3.31, "mean_born_charge_e": 3.93, "shift_against_O_pm_per_MV_per_cm": 1.03}, "Zr": {"coordination": 6.4, "bond_A": 2.132, "bader_charge_e": 2.69, "mean_born_charge_e": 5.38, "shift_against_O_pm_per_MV_per_cm": 1.39}, "O": {"coordination": 3.0, "bond_A": 2.074, "bader_charge_e": -1.37, "mean_born_charge_e": -2.64}}, "mean_stress_in_the_plane_GPa": -2.6, "anions'_mean_tetragonal_shift_along_a_b_c_A": [0.32, 0.0, 0.07], "effective_polar_frequency_per_cm": 253, "ions'_part_of_the_permittivity_33": {"linear": 34.6, "between fields of ±1 MV/cm": 34.6}}}, "monoclinic (P2₁/c)": {"orientation": "It has its long axis (when stress-free) along the film's normal and its twofold axis in the film's plane.", "mean_static_permittivity": {"r²SCAN+rVV10": 19.0, "r²SCAN": 19.5, "PBEsol": 19.7, "LDA": 18.6}, "static_permittivity_normal_to_the_film": {"r²SCAN+rVV10": 17.1, "r²SCAN": 17.5, "PBEsol": 17.8, "LDA": 17.0}, "static_permittivity's_principal_values": {"r²SCAN+rVV10": [16.6, 18.3, 22.1], "r²SCAN": [16.9, 18.7, 22.8], "PBEsol": [17.4, 18.8, 22.7], "LDA": [16.7, 17.9, 21.2]}, "mean_optical_permittivity": {"r²SCAN+rVV10": 4.75, "r²SCAN": 4.73, "PBEsol": 5.17, "LDA": 5.16}, "gap_eV": {"r²SCAN+rVV10": 4.42, "r²SCAN": 4.41, "PBEsol": 3.87, "LDA": 3.89, "HSE06": 5.54}, "lattice_constants_A": {"r²SCAN+rVV10": [5.253, 4.998, 5.406], "r²SCAN": [5.275, 5.009, 5.42], "PBEsol": [5.237, 4.988, 5.394], "LDA": [5.184, 4.954, 5.35]}, "what_explains_them_in_r²SCAN+rVV10": {"angles_deg": [90.0, 100.6, 90.0], "volume_per_cation_site_A3": 34.88, "density_g_per_cm3": 5.678, "by_element": {"Si": {"coordination": 4.0, "bond_A": 1.662, "bader_charge_e": 3.29, "mean_born_charge_e": 3.86, "shift_against_O_pm_per_MV_per_cm": 0.23}, "Zr": {"coordination": 6.5, "bond_A": 2.129, "bader_charge_e": 2.69, "mean_born_charge_e": 5.29, "shift_against_O_pm_per_MV_per_cm": 0.49}, "O": {"coordination": 3.0, "bond_A": 2.073, "bader_charge_e": -1.36, "mean_born_charge_e": -2.6}}, "mean_stress_in_the_plane_GPa": -1.9, "effective_polar_frequency_per_cm": 354, "ions'_part_of_the_permittivity_33": {"linear": 12.4, "between fields of ±1 MV/cm": 12.5}}}}, "changes": {"from": "ZrO2 with Si on 6.25% of the cation sites, as a (001) film at 0% biaxial strain", "the tetragonal phase's static permittivity normal to the film, with its fourfold axis in the film's plane": {"r²SCAN+rVV10": -1.5, "r²SCAN": -4.0, "PBEsol": -3.4, "LDA": 1.9, "methods_agree_on_the_sign": "no", "note": "In at least one method the other case's tetragonal cell is far from its pure phase."}, "the monoclinic phase's static permittivity normal to the film, with its long axis (when stress-free) along the film's normal and its twofold axis in the film's plane": {"r²SCAN+rVV10": 0.0, "r²SCAN": 0.0, "PBEsol": 0.0, "LDA": 0.2, "methods_agree_on_the_sign": "too close to tell"}}, "r²SCAN+rVV10_structure_of_the_polar_phase": {"cell_A": [[10.506, 0.0, 0.0], [0.0, 9.996, 0.0], [-0.161, -0.005, 10.185]], "fractional_positions": {"Si": "0.9478 0.0408 0.0234; 0.7853 0.5062 0.7373", "Zr": "0.9883 0.9862 0.4922; 0.0167 0.7636 0.7541; 0.0161 0.7589 0.2343; 0.9782 0.4903 0.9891; 0.9920 0.4942 0.5058; 0.0105 0.2314 0.7357; 0.0153 0.2597 0.2549; 0.7641 0.9867 0.7545; 0.7589 0.0010 0.2506; 0.7370 0.7448 0.9857; 0.7397 0.7576 0.4963; 0.7727 0.4925 0.2586; 0.7232 0.2735 0.0000; 0.7414 0.2691 0.5215; 0.4958 0.9902 0.0000; 0.4884 0.9897 0.5021; 0.5162 0.7443 0.7469; 0.5196 0.7533 0.2466; 0.4737 0.4887 0.0059; 0.4876 0.4947 0.5039; 0.5104 0.2512 0.7520; 0.5197 0.2608 0.2611; 0.2672 0.9809 0.7561; 0.2702 0.9918 0.2462; 0.2372 0.7580 0.9976; 0.2356 0.7586 0.4961; 0.2581 0.4908 0.7456; 0.2632 0.4878 0.2505; 0.2268 0.2486 0.9965; 0.2435 0.2537 0.4992", "O": "0.8567 0.8406 0.8580; 0.8873 0.8605 0.6141; 0.8617 0.8576 0.3599; 0.9185 0.8979 0.1013; 0.9234 0.5883 0.8100; 0.8142 0.5920 0.5869; 0.9325 0.5984 0.3373; 0.8290 0.6099 0.0938; 0.8159 0.3957 0.8721; 0.8905 0.3755 0.6424; 0.8708 0.3550 0.3840; 0.8846 0.3611 0.1228; 0.9303 0.0856 0.8669; 0.8462 0.1168 0.6151; 0.9283 0.0967 0.3305; 0.8192 0.1118 0.0842; 0.6137 0.8786 0.8687; 0.6416 0.8954 0.6201; 0.6145 0.8942 0.3697; 0.6552 0.8831 0.1178; 0.6857 0.6247 0.8114; 0.5681 0.6652 0.5642; 0.6827 0.6548 0.3247; 0.5685 0.6553 0.0647; 0.5762 0.3624 0.8984; 0.6560 0.4059 0.6563; 0.6223 0.3953 0.3921; 0.6329 0.3997 0.1374; 0.6769 0.1430 0.8415; 0.5821 0.1591 0.5826; 0.6851 0.1584 0.3452; 0.5765 0.1467 0.0987; 0.3711 0.8471 0.8750; 0.3882 0.8533 0.6254; 0.3673 0.8558 0.3743; 0.4025 0.8619 0.1242; 0.4273 0.5861 0.8226; 0.3194 0.5916 0.5735; 0.4336 0.5894 0.3227; 0.3153 0.5905 0.0801; 0.3388 0.3581 0.8755; 0.3921 0.3573 0.6255; 0.3689 0.3581 0.3779; 0.3829 0.3477 0.1283; 0.4298 0.0893 0.8307; 0.3284 0.0925 0.5803; 0.4325 0.0967 0.3329; 0.3196 0.0866 0.0681; 0.1230 0.8871 0.8740; 0.1368 0.8927 0.6229; 0.1138 0.8919 0.3731; 0.1607 0.8673 0.1391; 0.1702 0.6421 0.8324; 0.0740 0.6560 0.5811; 0.1787 0.6537 0.3251; 0.0666 0.6509 0.0688; 0.0834 0.3682 0.8729; 0.1380 0.3817 0.6239; 0.1173 0.3937 0.3758; 0.1325 0.3831 0.1220; 0.1781 0.1496 0.8156; 0.0773 0.1519 0.5642; 0.1839 0.1588 0.3204; 0.0638 0.1318 0.0825"}}, "notes_on_the_results": {"doubts": ["In r²SCAN+rVV10, r²SCAN and PBEsol the tetragonal cell has distorted with the cell's own period, and only 53% of the Hf and Zr that could have eight bonds keep them. That can halve its permittivity. The other methods are in a less distorted form.", "In every method the monoclinic cell lies 26 to 29% of the way from the pure phase to the tetragonal phase, so its permittivity can be far from an undistorted one's."]}, "run_times": ["one phase's search with PET-MAD, and its r²SCAN+rVV10 relaxations in our DFT code, 6 runs (96 atoms): 314 to 563 s each on 4 vCPUs (AMD EPYC).", "one phase's r²SCAN+rVV10 relaxations in our DFT code as a clamped film, with starts and steps from PET-MAD, 3 runs (96 atoms): 169 to 497 s each on 8 vCPUs (AMD EPYC, Intel Xeon).", "r²SCAN+rVV10 relaxations and responses to fields and strains, for 3 phases, in our DFT code (96 atoms): 6,237 s on 16 vCPUs (Intel Xeon Platinum 8259CL).", "the phases relaxed again in r²SCAN, in our DFT code, with steps from PET-MAD (96 atoms): 166 s on 8 vCPUs (AMD EPYC).", "r²SCAN relaxations and responses to fields and strains, for 2 phases, in our DFT code (96 atoms): 2,023 s on 16 vCPUs (Intel Xeon).", "the phases relaxed again in PBEsol, in our DFT code, with steps from PET-MAD (96 atoms): 410 s on 8 vCPUs (Intel Xeon).", "PBEsol relaxations and responses to fields and strains, for 3 phases, in our DFT code (96 atoms): 1,154 s on 16 vCPUs (Intel Xeon 6975P-C).", "the phases relaxed again in LDA, in our DFT code, with steps from PET-MAD (96 atoms): 436 s on 8 vCPUs (Intel Xeon).", "LDA relaxations and responses to fields and strains, for 3 phases, in our DFT code (96 atoms): 752 s on 16 vCPUs (AMD EPYC).", "HSE06 single points in our DFT code, with a search for lower electronic states (96 atoms): 27 s on one H100."]}